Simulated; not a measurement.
{"formula": "LaYRh4In2", "space_group": "P-6m2", "property": "electric field gradients and quadrupole couplings", "method": {"name": "r²SCAN", "program": "dft", "known_error": "In our tests on 74 crystals, 83 quadrupole couplings of various elements lay typically 10% from the measured ones, and within 25% four times in five, though small ones can be far off."}, "notes": ["The gradients are for atoms at rest. Vzz is the tensor's principal value of largest size. A coupling is the size of eQVzz/h, for the isotope's tabulated quadrupole moment Q (Stone, IAEA, INDC(NDS)-0833, 2021). A site's number counts its element's sites in the structure's order.", "Spin–orbit coupling is left out, which can move the gradients at and beside In. In our tests it moved some heavy elements' by next to nothing, and Bi's in Bi₂Se₃ by over half."], "caution": "Some of these results are doubtful; see the notes after them.", "structure": {"cell": {"a": 4.514, "c": 9.067}, "sites": [["La", "1a", 0, 0, 0], ["Y", "1d", "1/3", "2/3", 0.5], ["Rh", "2g", 0, 0, 0.3433], ["Rh", "2h", "1/3", "2/3", 0.1718], ["In", "2i", "2/3", "1/3", 0.2626]], "relaxed_in": "r²SCAN", "starting_structure": "a calculated one from the Open Quantum Materials Database"}, "values": {"sites": {"La": {"Vzz_1e21_V_per_m2": -7.25, "asymmetry": 0.0, "isotope": "139La", "quadrupole_coupling_size_MHz": 36.1, "highest_NQR_line_MHz": 7.74}, "Y": {"Vzz_1e21_V_per_m2": -3.79, "asymmetry": 0.0}, "Rh1": {"Vzz_1e21_V_per_m2": -1.95, "asymmetry": 0.0}, "Rh2": {"Vzz_1e21_V_per_m2": 1.25, "asymmetry": 0.0}, "In": {"Vzz_1e21_V_per_m2": 13.3, "asymmetry": 0.0, "Vzz_axis": "along c", "isotope": "115In", "quadrupole_coupling_size_MHz": 249, "highest_NQR_line_MHz": 41.5}}}, "ground_state": {"method": "r²SCAN", "program": "dft", "energy_above_hull_meV_per_atom": 106, "magnetic_order": "none"}, "notes_on_the_results": {"notes": ["By Löwdin's projections, In's p orbital along the axis of Vzz holds 0.64 electrons, and the two across it 0.72 each on average. These counts move charge from anions to cations, so they compare only between sites with like neighbours, and to about 0.03 electron. In our tests an imbalance of under 0.2 electron followed the gradient poorly.", "At La, Y, Rh1 and Rh2, a coarser mesh of k-points may change the gradient by up to a quarter, or by 0.04 × 10²¹ V/m² where it is small."]}, "run_times": {"this_property": ["r²SCAN single point with electric field gradients (8 atoms, 2,916 k-points): 25 s on 16 vCPUs (Intel Xeon).", "r²SCAN single point with electric field gradients (8 atoms, 1,372 k-points): 37 s on 4 vCPUs (Intel Xeon).", "r²SCAN single point (8 atoms, 726 k-points): 40 s on 4 vCPUs (Intel Xeon).", "Together these used 12 vCPU-minutes."]}}